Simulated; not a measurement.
{"formula": "Mg5In6Al", "space_group": "Immm", "property": "optical response and colour of a metal", "method": {"name": "r²SCAN", "program": "dft", "known_error": "In our tests on 21 metals, its reflectance near 633 nm missed the measured one by 4 percentage points in the median, but by 19 to 28 in copper, TiN and AuAl₂, and in an earlier test by 38 in VN."}, "notes": ["The spectrum is that of independent particles, without local fields or spin–orbit coupling. The free electrons' damping isn't calculated, but taken as 0.1 eV. The transitions between bands are smeared by 0.1 eV, and their lifetimes, which would smooth peaks and dips, are left out.", "A reflectance is a flat surface's at normal incidence, and the colour is that of its mirror reflection in daylight. They and ε are means over polarisations. The film is free-standing and has that mean ε, and the sunlight is AM1.5G. The sphere is far smaller than the wavelength, and a value for a range is a mean over photon energy.", "The lowest plasmon is taken as the first energy at which ε₁ rises through zero with an ε₂ under 2, or under 5 if that zero is sharp. The strongest peak of energy loss can lie far higher. Over 8 eV ε₁ often grazes zero, so the plasmon can be many eV wide, and another zero could have counted. Its energy hasn't been tested against measurement."], "structure": {"cell": {"a": 4.527, "b": 8.746, "c": 13.6}, "sites": [["Mg", "2a", 0, 0, 0], ["Mg", "4i", 0, 0, 0.3398], ["Mg", "4j", 0.5, 0, 0.1691], ["In", "4h", 0, 0.2505, 0.5], ["In", "8l", 0, 0.2504, 0.1665], ["Al", "2d", 0.5, 0, 0.5]], "relaxed_in": "r²SCAN", "starting_structure": "a calculated one from the Alexandria database"}, "values": {"unscreened_plasma_energy_of_free_electrons_eV": 8.34, "least_unscreened_plasma_energy_over_polarisations_eV": 7.76, "polarisation_of_plasmon_and_onset": "along a", "lowest_plasmon_eV": 11.7, "interband_onset_eV": null, "reflectance_percent": {"450 nm": 87, "550 nm": 86, "633 nm": 85, "650 nm": 85}, "permittivity_at_633_nm": {"ε1": -37, "ε2": 26}, "interband_ε2": {"0.5 eV": 94, "0.75 eV": 41, "1 eV": 43, "1.25 eV": 41, "1.5 eV": 32, "2 eV": 23, "3 eV": 5.9, "5 eV": 1.1}, "plasmonic_quality_−ε1/ε2_at_633_nm": 1.5, "colour_CIELAB": {"L*": 94, "a*": 0, "b*": -1, "C*": 1}, "sunlight_absorbed_by_an_opaque_piece_percent": 14, "daylight_through_a_10_nm_film_percent": 13, "width_of_hyperbolic_range_eV": 0.0, "absorption_of_a_small_sphere_in_water_um2_per_um3": {"400 to 700 nm": 4.7, "700 to 1350 nm": 1.8}, "mean_interband_ε2_from_800_to_2500_nm": 44}, "ground_state": {"method": "r²SCAN", "program": "dft", "energy_above_hull_meV_per_atom": 36, "magnetic_order": "none"}, "notes_on_the_results": {"notes": ["The free electrons' plasma energy is 8.34 eV (8.7 along a, 7.8 along b and 8.5 along c). The plasmon is given for light polarised along a, where the crystal conducts best. With the transitions between bands, the lowest plasmon lies at 11.70 eV, where that polarisation's ε₁ rises through zero and ε₂, with the free electrons' part, is 0.07.", "For light polarised along a, the ε₂ of the transitions between bands is already over 1 at 0.3 eV, the lowest energy that is looked at, so no onset is given. A clear window, in which it stays under 1 just above the plasmon, is looked for only where the plasmon lies under 5 eV.", "At 633 nm, depending on the polarisation, it reflects 87% along a, 81% along b and 87% along c, a contrast of 7 points by the unrounded values.", "Between 0.5 and 5 eV, a small sphere of it in water absorbs with its most prominent peak at 1.42 eV, where its cross-section for each volume is 3.1 μm² per μm³ and ε is −7.2 + 21i for the polarisation that absorbs most. By 5 eV that cross-section has risen further, to 81. The sphere's plasmon needs ε₁ near −3.5 and a small ε₂.", "From 1.49 eV to 1.65 eV, ε₁ is negative for one polarisation and positive for another. But to count as hyperbolic it has to be larger in size than ε₂ in both, and no such range is 0.05 eV wide. Within that stretch it comes nearest at 1.56 eV, where ε is −54 + 30i along a, 5.0 + 38i along b and −57 + 35i along c."]}, "run_times": {"this_property": ["r²SCAN single point with independent-particle optics (12 atoms, 288 k-points, 144-point k-mesh for the optics, 144 bands, k·p interpolation between the k-points): 3.6 min on 4 vCPUs (AMD EPYC)."]}}